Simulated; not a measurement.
{"material": "amorphous SiO₂/largely crystalline HfO₂ with an oxide layer of 75% Tc and 25% Te", "family": "dipole layers between amorphous silica and largely crystalline hafnia", "design": {"dopant": "Te", "codopant": "Tc", "share": 75}, "added_cations_1e14_per_cm2": {"Tc": 5.44, "Te": 1.81}, "method": "Learned potentials made this structure. NEP89 quenched the two films, and PET-MAD relaxed them, and then, with every mass set to 25 u, melted the middle of the stack at 5000 K, held it at 3200 K for 4.5 ps, cooled it to 1400 K in 9 ps and then to 100 K, and relaxed it. r²SCAN at 500 eV (PAW, Γ point, dipole correction) then relaxed it for up to 12 steps, towards 0.12 eV/Å. Atoms tagged 0 stayed where the potentials put them, and those tagged 2 moved as one body. The undoped stacks' and crystalline oxides' values were calculated beforehand in the DFT code, with the same PAW files. A threshold shift is the vacuum step of a blank, which is the same stack with a layer of HfO₂, less this stack's. In trials with Tc alone, no chain of bonds joined the silica to the hafnia in 8 of 11 cells. The shift of such a cell is that of two separate faces with the oxide between them, and not of a bonded gate stack.", "check_against_measurements": "This method missed its check: for six elements, differences between mean shifts were 0.32 V off, where 0.25 was allowed and predicting no change gives 0.44. That supports a large change's direction, and not its size. The other quantities are unchecked. No measured shift was compared for Tc. No measured shift was compared for Te.", "limits": "There is no silicon channel, gate metal or fixed charge, and the layer was put at the interface by hand. The potentials have no explicit long-range electrostatics. PET-MAD's energies favour large dipoles more than r²SCAN's do, so it probably exaggerates differences between layers. The slab's free faces can set its gap. The melt's height is fixed by an assumed volume for each oxide, which the added thickness mostly repeats.", "note": "This is one small glass. Its step scatters from glass to glass by 0.6 to 1.2 V, depending on the layer, so only the mean of many is a prediction. A state's shares are as the DFT code divides it among the atoms, and another division would give other shares.", "zero_of_the_shifts": "The blank only adds HfO₂ to HfO₂, which should shift nothing, yet its vacuum step lies 0.26 ± 0.05 V from that of the stack with no layer, for an unknown cause. So the zero of these shifts is unsure by about that much, and those from the blank were mostly more negative than the measured ones.", "left_out_of_the_mean_because": "the gap was under 0.2 eV", "r2SCAN": {"vacuum_step_hafnia_less_silica_eV": -1.419, "slab_gap_eV": 0.031, "highest_filled_state_shares": {"O": 0.94, "Si": 0.06, "Hf": 0.0, "Te": 0.0, "Tc": 0.0}, "lowest_empty_state_shares": {"O": 0.46, "Si": 0.0, "Hf": 0.03, "Te": 0.0, "Tc": 0.51}, "threshold_shift_V": -0.101, "largest_force_left_eV_per_angstrom": 0.207, "dopants": {"Tc": {"effective_coordination_number": 4.01, "oxygen_bond_angstrom": 1.734, "share_of_its_oxygens_on_Si": 0.12, "share_of_its_oxygens_on_Hf": 0.38}, "Te": {"effective_coordination_number": 3.03, "oxygen_bond_angstrom": 1.885, "share_of_its_oxygens_on_Si": 0.17, "share_of_its_oxygens_on_Hf": 0.83}}, "Si_O_Si_bridges": 45, "oxygens_on_one_Si": 6, "O_O_bonds": 0}, "structure_from_the_learned_potentials": {"cell_angstrom": [10.5, 10.5, 32.0], "elements": "O Si O Si O O O Si O O Si Si O O Si Si O Si O Si O O O O O O Si O O Si Si O Si O O O O O O O O O Si O Si Si Si Si O O O O O O O O Si Si O O O O Si Si O O Si O O O O Si O O Hf O Hf O O O O O O O Hf Hf O Hf O O O O O O O O O O O Hf O Hf O O O Hf Hf O Hf O Hf O O O O Hf O O O O O Hf Hf Hf O Hf O Hf O O O O O Hf Hf O Hf Hf Hf O Hf O Hf O O O O O O O O Te Tc Tc O O Tc Tc O O O O O O Te O O O O Tc O Tc O O O O O", "tags": "100110101110011100010110001110011100100000011001011110001000101100111110121121111111111222122111222222212111222122212121222111112221211222211122111111111111111111111111111111111", "positions_angstrom": [[6.122, 1.239, 12.337], [8.084, 5.656, 6.65], [2.458, 1.23, 7.846], [0.38, 1.721, 11.83], [4.135, 6.017, 9.923], [4.621, 7.228, 5.555], [2.446, 3.099, 9.893], [8.967, 0.831, 7.234], [4.444, 6.965, 12.312], [5.585, 8.163, 10.438], [2.838, 3.398, 11.434], [7.81, 8.662, 6.852], [7.625, 8.585, 8.485], [9.798, 9.214, 11.028], [3.321, 6.335, 11.286], [6.502, 9.13, 9.529], [8.011, 5.58, 8.278], [2.859, 3.557, 5.817], [8.404, 7.239, 6.323], [8.329, 8.499, 11.258], [5.014, 1.647, 7.293], [9.204, 10.363, 16.377], [9.05, 4.554, 13.157], [6.356, 9.006, 6.22], [0.539, 3.223, 8.015], [4.599, 8.04, 8.018], [5.886, 2.509, 11.353], [9.146, 4.63, 10.428], [7.278, 8.003, 12.468], [5.016, 5.669, 5.969], [3.93, 6.607, 8.445], [7.473, 9.771, 10.656], [1.267, 7.375, 9.314], [2.721, 4.949, 11.869], [9.648, 1.973, 6.286], [4.716, 5.544, 7.547], [0.806, 0.734, 10.623], [10.43, 6.488, 9.002], [6.643, 5.344, 5.885], [5.637, 10.237, 8.808], [2.336, 6.854, 8.202], [2.965, 3.714, 7.429], [6.07, 1.26, 8.44], [7.05, 3.568, 11.627], [5.652, 8.05, 12.07], [10.417, 3.417, 6.496], [4.815, 8.59, 6.489], [3.74, 0.862, 15.832], [9.85, 0.458, 8.529], [2.727, 6.89, 14.716], [7.304, 1.801, 16.54], [1.705, 2.556, 12.265], [2.011, 7.212, 10.791], [3.967, 4.629, 5.222], [7.546, 1.38, 7.793], [0.984, 8.976, 9.094], [5.795, 0.197, 13.491], [3.644, 0.997, 6.704], [3.87, 9.921, 6.274], [9.304, 4.615, 6.265], [4.366, 2.968, 11.711], [1.226, 3.705, 5.514], [8.989, 5.937, 9.536], [8.671, 3.872, 11.804], [8.76, 9.914, 6.447], [3.258, 1.998, 5.457], [0.018, 10.089, 9.771], [5.161, 9.358, 12.883], [5.928, 2.134, 9.778], [8.382, 7.107, 10.461], [9.485, 2.422, 11.585], [2.073, 2.758, 8.381], [3.073, 2.669, 21.237], [3.205, 9.126, 24.956], [8.333, 3.674, 21.489], [8.646, 7.84, 23.082], [1.453, 8.011, 25.242], [1.496, 5.256, 22.835], [5.123, 7.463, 23.126], [4.724, 3.345, 19.111], [8.091, 9.224, 19.351], [2.81, 0.039, 20.847], [4.933, 2.518, 23.049], [10.219, 2.547, 21.149], [3.162, 1.118, 22.634], [1.362, 3.804, 21.461], [1.907, 4.339, 15.396], [10.204, 0.098, 26.344], [8.452, 4.196, 26.77], [4.951, 4.195, 26.778], [4.761, 10.497, 22.873], [8.455, 1.39, 26.719], [1.456, 9.45, 26.768], [4.95, 5.135, 22.704], [2.024, 8.665, 19.136], [6.622, 4.838, 21.091], [10.203, 9.126, 24.955], [8.452, 9.448, 26.77], [4.953, 6.639, 26.721], [3.205, 5.346, 26.346], [10.2, 1.349, 24.76], [3.205, 0.095, 26.347], [1.45, 6.64, 26.713], [10.291, 10.264, 21.067], [1.449, 1.391, 26.717], [10.22, 6.505, 22.677], [10.213, 1.162, 22.636], [1.932, 6.373, 17.411], [6.704, 0.096, 26.347], [3.206, 3.876, 24.956], [8.452, 2.76, 25.244], [6.637, 9.743, 21.289], [6.699, 3.877, 24.957], [3.205, 1.349, 24.764], [4.954, 9.447, 26.774], [4.966, 3.556, 21.203], [6.698, 6.6, 24.765], [3.04, 7.678, 21.119], [6.701, 9.128, 24.954], [1.385, 2.542, 23.124], [10.203, 6.598, 24.76], [8.452, 8.011, 25.244], [6.702, 5.345, 26.348], [3.215, 6.39, 22.625], [8.517, 2.578, 23.138], [3.104, 10.355, 18.852], [5.827, 7.301, 16.101], [1.48, 9.094, 21.437], [1.456, 4.198, 26.77], [3.205, 6.599, 24.763], [4.957, 1.39, 26.723], [9.895, 5.02, 21.373], [8.455, 6.637, 26.714], [8.7, 9.081, 21.384], [2.57, 6.66, 19.358], [10.204, 3.874, 24.955], [4.953, 8.009, 25.246], [1.455, 2.76, 25.243], [10.204, 5.346, 26.343], [7.994, 5.278, 23.037], [6.483, 0.907, 22.671], [1.449, 10.472, 22.968], [4.952, 2.759, 25.247], [6.702, 1.351, 24.763], [1.472, 7.761, 23.114], [1.082, 4.869, 19.432], [5.085, 0.081, 19.174], [4.761, 0.718, 14.611], [0.714, 9.162, 15.042], [3.52, 10.162, 16.838], [8.688, 3.798, 19.321], [3.29, 3.248, 17.919], [9.887, 4.9, 18.716], [5.49, 6.095, 17.215], [10.096, 4.457, 17.118], [6.911, 7.219, 21.251], [1.641, 6.0, 15.654], [6.514, 6.221, 22.577], [9.338, 6.475, 18.735], [4.642, 4.845, 16.426], [2.368, 1.705, 18.533], [3.154, 5.196, 20.817], [10.364, 7.742, 21.091], [4.16, 2.264, 16.531], [6.22, 9.102, 19.534], [6.931, 5.5, 17.833], [4.416, 6.684, 18.566], [2.239, 1.06, 15.085], [2.399, 9.65, 12.994], [1.359, 10.349, 14.084], [8.433, 0.068, 22.763], [7.59, 0.21, 16.109], [0.084, 6.424, 15.202], [7.195, 10.427, 14.333], [6.613, 9.708, 17.083], [0.077, 0.729, 13.181], [6.653, 2.289, 21.156]]}, "structure_after_r2SCAN": {"cell_angstrom": [10.5, 10.5, 32.0], "elements": "O Si O Si O O O Si O O Si Si O O Si Si O Si O Si O O O O O O Si O O Si Si O Si O O O O O O O O O Si O Si Si Si Si O O O O O O O O Si Si O O O O Si Si O O Si O O O O Si O O Hf O Hf O O O O O O O Hf Hf O Hf O O O O O O O O O O O Hf O Hf O O O Hf Hf O Hf O Hf O O O O Hf O O O O O Hf Hf Hf O Hf O Hf O O O O O Hf Hf O Hf Hf Hf O Hf O Hf O O O O O O O O Te Tc Tc O O Tc Tc O O O O O O Te O O O O Tc O Tc O O O O O", "tags": "100110101110011100010110001110011100100000011001011110001000101100111110121121111111111222122111222222212111222122212121222111112221211222211122111111111111111111111111111111111", "positions_angstrom": [[6.061, 1.231, 12.264], [8.084, 5.656, 6.65], [2.458, 1.23, 7.846], [0.416, 1.726, 11.86], [4.142, 6.03, 9.928], [4.621, 7.228, 5.555], [2.433, 3.101, 9.894], [8.967, 0.831, 7.234], [4.431, 6.995, 12.316], [5.574, 8.198, 10.462], [2.854, 3.424, 11.422], [7.81, 8.662, 6.852], [7.625, 8.585, 8.485], [9.798, 9.184, 11.017], [3.319, 6.356, 11.285], [6.504, 9.133, 9.532], [8.011, 5.58, 8.278], [2.859, 3.557, 5.817], [8.404, 7.239, 6.323], [8.332, 8.469, 11.255], [5.014, 1.647, 7.293], [9.614, 11.018, 15.976], [9.034, 4.703, 13.097], [6.356, 9.006, 6.22], [0.539, 3.223, 8.015], [4.599, 8.04, 8.018], [5.896, 2.534, 11.325], [9.169, 4.586, 10.388], [7.286, 7.979, 12.463], [5.016, 5.669, 5.969], [3.93, 6.607, 8.445], [7.487, 9.755, 10.658], [1.266, 7.378, 9.31], [2.706, 4.97, 11.86], [9.648, 1.973, 6.286], [4.716, 5.544, 7.547], [0.778, 0.728, 10.646], [10.43, 6.488, 9.002], [6.643, 5.344, 5.885], [5.637, 10.237, 8.808], [2.336, 6.854, 8.202], [2.965, 3.714, 7.429], [6.07, 1.26, 8.44], [7.084, 3.553, 11.642], [5.66, 8.064, 12.093], [10.417, 3.417, 6.496], [4.815, 8.59, 6.489], [3.969, 1.045, 15.876], [9.85, 0.458, 8.529], [2.749, 7.082, 14.743], [7.482, 2.228, 16.057], [1.762, 2.54, 12.269], [2.011, 7.227, 10.784], [3.967, 4.629, 5.222], [7.546, 1.38, 7.793], [0.984, 8.976, 9.094], [5.913, 0.221, 13.476], [3.644, 0.997, 6.704], [3.87, 9.921, 6.274], [9.304, 4.615, 6.265], [4.394, 3.045, 11.673], [1.226, 3.705, 5.514], [8.997, 5.918, 9.53], [8.69, 3.906, 11.802], [8.76, 9.914, 6.447], [3.258, 1.998, 5.457], [0.008, 10.082, 9.772], [5.232, 9.366, 12.959], [5.936, 2.164, 9.753], [8.372, 7.07, 10.466], [9.526, 2.451, 11.696], [2.073, 2.758, 8.381], [3.23, 2.975, 21.33], [3.384, 9.461, 25.065], [8.48, 4.027, 21.598], [8.901, 8.218, 23.209], [1.632, 8.347, 25.35], [1.673, 5.586, 22.884], [5.302, 7.799, 23.21], [4.927, 3.549, 19.203], [8.078, 9.256, 19.524], [3.017, 0.325, 20.928], [5.096, 2.85, 23.136], [10.381, 2.893, 21.247], [3.339, 1.423, 22.734], [1.541, 4.097, 21.564], [2.073, 4.525, 15.545], [10.382, 0.434, 26.453], [8.631, 4.531, 26.879], [5.13, 4.531, 26.887], [4.948, 10.838, 23.0], [8.634, 1.725, 26.828], [1.634, 9.785, 26.877], [5.107, 5.422, 22.931], [2.175, 8.923, 19.213], [6.742, 5.209, 21.242], [10.381, 9.461, 25.064], [8.631, 9.783, 26.879], [5.132, 6.974, 26.83], [3.383, 5.681, 26.455], [10.379, 1.684, 24.868], [3.384, 0.43, 26.456], [1.629, 6.975, 26.822], [10.458, 10.592, 21.157], [1.628, 1.727, 26.826], [10.398, 6.833, 22.772], [10.383, 1.484, 22.738], [2.14, 6.592, 17.49], [6.882, 0.432, 26.455], [3.384, 4.211, 25.064], [8.63, 3.096, 25.353], [6.828, 10.152, 21.438], [6.878, 4.212, 25.066], [3.384, 1.684, 24.873], [5.132, 9.782, 26.882], [5.098, 3.892, 21.296], [6.877, 6.935, 24.873], [3.195, 7.978, 21.209], [6.88, 9.463, 25.063], [1.553, 2.866, 23.228], [10.382, 6.933, 24.869], [8.631, 8.346, 25.353], [6.88, 5.68, 26.457], [3.393, 6.72, 22.733], [8.688, 2.927, 23.239], [3.27, 10.584, 18.917], [5.409, 7.87, 15.976], [1.648, 9.414, 21.53], [1.635, 4.533, 26.879], [3.383, 6.934, 24.872], [5.135, 1.725, 26.832], [10.04, 5.379, 21.4], [8.633, 6.972, 26.823], [8.874, 9.394, 21.502], [2.746, 6.939, 19.451], [10.383, 4.209, 25.064], [5.132, 8.344, 25.354], [1.634, 3.095, 25.352], [10.383, 5.681, 26.452], [8.224, 5.652, 23.163], [6.673, 1.275, 22.792], [1.622, 10.794, 23.061], [5.131, 3.094, 25.356], [6.88, 1.686, 24.872], [1.656, 8.087, 23.216], [1.337, 5.168, 19.612], [5.257, 0.075, 19.162], [5.017, 0.782, 14.7], [1.025, 9.325, 15.186], [3.642, 10.393, 16.905], [8.735, 4.205, 19.452], [3.549, 3.468, 17.958], [10.091, 5.177, 18.926], [5.54, 6.645, 17.117], [10.386, 4.583, 17.393], [7.182, 7.56, 21.507], [1.751, 6.182, 15.766], [6.656, 6.488, 22.766], [9.641, 6.771, 18.752], [4.943, 5.176, 16.488], [2.598, 1.977, 18.6], [3.486, 5.517, 20.932], [10.546, 8.061, 21.185], [4.386, 2.455, 16.568], [6.255, 9.17, 19.929], [7.148, 6.487, 17.576], [4.574, 7.036, 18.616], [2.494, 1.247, 15.04], [2.532, 9.79, 13.047], [1.539, 10.512, 14.159], [8.618, 0.415, 22.873], [7.939, 0.638, 15.818], [0.155, 6.547, 15.404], [7.416, 10.538, 14.143], [7.173, 10.181, 16.968], [0.186, 0.747, 13.246], [6.833, 2.659, 21.268]]}, "run_times": ["melt and quench of 2 cells with the learned potential PET-MAD, 64 runs (177 atoms): 2,347 to 5,969 s each on 4 vCPUs (AMD EPYC, Intel Xeon).", "r²SCAN relaxation, 125 runs (177 atoms): 145 to 1,381 s each on 16 vCPUs (AMD EPYC, Intel Xeon).", "HSE06 single point, 3 runs (177 atoms): 746 to 1,164 s each on 16 vCPUs (AMD EPYC)."]}